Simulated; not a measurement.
{"subject": "InP with Se on 3.7% of the P sites (7.3×10²⁰ cm⁻³)", "series": ["Dopants on 3.7% of the P sites of InP (7.3×10²⁰ cm⁻³)", "Se on P in InP"], "host": {"name": "InP", "space_group": "F-43m", "conventional_vectors_ang": {"a": [5.886, 0.0, 0.0], "b": [0.0, 5.886, 0.0], "c": [0.0, 0.0, 5.886]}, "about": "Its lattice was relaxed beforehand in our DFT code, with r²SCAN+rVV10.", "conduction_edge_at": "Γ", "valence_edge_at": "Γ"}, "cell": {"about": "One neutral dopant in a periodic cell with the undoped lattice, so the dopants form an ordered array, all of them substitutional, with no pairs, clusters or compensating defects. It doesn't show whether so much can be dissolved, or how much of it would be active in a real sample. In particular, one neutral dopant can't form a negative DX centre by taking another's electron.", "formula": "In27P26Se", "nearest_dopants_apart_ang": 12.5, "vectors_ang": [[0.0, 8.829, 8.829], [8.829, 0.0, 8.829], [8.829, 8.829, 0.0]]}, "structure": {"method": "r²SCAN in VASP 6.6.1 (our patched build), on a k-mesh of 3×3×3, through Γ, with our own optimiser. PBEsol first relaxed 6 starts with no symmetry in a cell of 64 atoms: the dopant on its site, with its neighbours moved out or in, with a bond broken in either of two ways, and shaken. r²SCAN then relaxed the lowest few there, each with the symmetry that it nearly had, and the best once more with no symmetry and a bond stretched. The lowest, and up to three others that might be lower at this concentration, were then relaxed in this cell. A form with less symmetry is taken only if it's lower by about 0.03 eV. In r²SCAN, a dopant whose valence differs from the replaced atom's began with a moment, and unless one is given lost it, or was lower without it. A hybrid's own relaxation, which wasn't run, might trap a carrier that this leaves free.", "site": "P site, beside 4 In", "point_group": "-43m", "keeps_the_site's_symmetry": true, "dopant's_move_ang": 0.0, "bonds_ang": ["In 2.700", "In 2.700", "In 2.700", "In 2.700"], "the_replaced_atom's_bonds_ang": ["In 2.549", "In 2.549", "In 2.549", "In 2.549"], "atoms_near_the_dopant_ang": ["Se 0.000 0.000 0.000", "In -1.559 1.559 1.559", "In 1.559 -1.559 1.559", "In -1.559 -1.559 -1.559", "In 1.559 1.559 -1.559", "P 2.953 2.953 0.016", "P -2.953 -2.953 0.016", "P 2.953 0.016 2.953", "P -0.016 -2.953 2.953", "P -2.953 0.016 -2.953", "P -0.016 2.953 -2.953", "P 0.016 2.953 2.953", "P -2.953 -0.016 2.953", "P -2.953 2.953 -0.016", "P 0.016 -2.953 -2.953", "P 2.953 -0.016 -2.953", "P 2.953 -2.953 -0.016"]}, "lattice_strain": {"method": "r²SCAN in VASP 6.6.1 (our patched build): the doped cell's stress, less the undoped cell's and corrected for the plane waves' cutoff and the forces left on its atoms, over the host's stiffness. This is the strain that would free the cell, to first order, averaged over the dopant's orientations. It includes the free carriers' own effect. The bands below are at the undoped lattice, and the gap's further change is the undoped host's under this strain, in r²SCAN.", "known_error": "Against measured lattices, for 17 dopants in Si, Ge, diamond, GaAs, GaSb and two oxides, the median error in the strain over the dopants' density was 0.25 Å³, or 9%, with every sign right, which passed our check. In those oxides, Nb's in SrTiO₃ was 1% too large, and Sn's in In₂O₃ 37% too small. It has no layered host. ", "mean_linear_strain_percent": 0.372, "linear_strain_over_the_dopants'_density_ang3": 5.12, "gap's_further_change_eV": -0.065}, "bands": {"method": "Each method is a self-consistent run in VASP 6.6.1 (our patched build) on the structure above, with a Gaussian smearing of 0.08 eV and no spin–orbit coupling. Our own script unfolds its orbitals by projecting them on the host's Bloch states. A doped cell's band edge is where most of the weight of the host's edge state has gone, so the dopant's own states may lie in the gap beyond it. Where the dopant splits degenerate states, an edge or valley is the mean of those that fold onto one k-point of the cell. Changes are from the same cell with no dopant, and an edge's own shift is against the mean potential at the cores of the host's atoms beyond the dopant's neighbours. A share on an atom is that of the weight within all the atoms' spheres. Carriers count as free where over half of their orbital (or 35%, if that gives a whole number of them) lies on the host's few states nearest the edge, or nearly all on its nearest dozen, and the edge itself holds some. Two filled orbitals that share one such state evenly count as one. The plane waves reach 330 eV, with the PAW files In_d_GW, P_GW and Se_GW. The undoped host's Fermi surface for that many carriers comes from fine k-meshes of its primitive cell, in the same method, at 0 K, and gives the rigid bands' values. The unfolded band's shift and slope at 4 pairs of k-points then give the values with the dopant, and those with the same carriers in a uniform background in its place. Those points lie away from the array's Bragg planes, on HSE06's surface for the nearest of 0.5, 1, 2 or 3 carriers in the cell. An ordered array also slows an orbital just by mixing in the host's states that it folds nearby, as a random alloy wouldn't. So the slope is divided by that which the same mixture of up to 14 of the nearest would have in the rigid bands. The Fermi level and the edges keep the array's repulsion between those states, except among nearly level ones, whose mean is taken. The optical mass is ne²/ε₀ωp², with ωp unscreened, so a measured plasma edge lies lower by about √ε∞. It has no enhancement by phonons. None of these functionals has the carriers' dynamical screening, which narrows a real doped crystal's gap, and only the hybrid has part of their exchange. The absorption edge is the lowest vertical transition that the carriers don't block, whether or not it's allowed, with no excitons or band tails. The band that holds no carriers is taken to shift as its edge does. The array folds host states near the conduction edge onto each other, and the dopant's self-consistent potential mixes them. The scattering potential is the root-mean-square matrix element between those that first become nearly level, about 0.83 eV from the edge and 0.62 Å⁻¹ apart, times the cell's volume. Where a second band is nearly level at the same wavevector, the mean includes the element with it too, which may be zero by symmetry. In the Born approximation the rate of scattering between them goes as its square. It isn't a mobility, and says nothing of scattering between other states. It's left out where the dopant mixes them strongly with further levels.", "known_error": "The masses missed our check against measured plasma energies: for 10 pairs of host and dopant, HSE06's median error was 32%, and the meta-GGAs' 19 to 34%. In HSE06, Mo in In₂O₃ got no mass, and counts as a miss. P in Ge was within 1%, Sn in In₂O₃ about 10% too light, C in GaAs 45% too heavy, and Nb in SrTiO₃ 65% too light. Two labs' masses for Al in ZnO themselves differ by a factor of 1.8. The rise of the absorption edge, or of the Fermi level over the valence edge, missed our check: for 10 donors in oxides and GaN, HSE06's was always above the measured one, by a median of 0.24 eV, or 82%, and the meta-GGAs' by 0.23 to 0.29 eV. It had the right order in 39 of the 41 pairs of one lab's samples that differ by over 0.05 eV. The gap's narrowing by carriers missed our check: for Si in β-Ga₂O₃ and Zn in GaAs, HSE06 gave only about 12% of that inferred from measurements, and the meta-GGAs about 5%. In our tests on F in ZnO and Al in Si, a cutoff of 620 eV with finer grids moved the meta-GGAs' change of gap, Fermi level and mass by at most 1%. For Al in 54 atoms of Si, a finer k-mesh moved HSE06's by 3%, 1% and under 1%. The array's shape matters. For 147 dopants in two shapes of cell, scaled to one concentration, r²SCAN's change of gap differed by a median of 0.012 eV (28% of it), and for one in ten by over 0.04 eV, or more than its own size. Between two shapes of cell, for 120 donors and acceptors in r²SCAN, the dopant's effect on the Fermi level differed by a median of 0.006 eV (2% of its depth), and for one in ten by over 0.04 eV (9%). Its effect on the mass differed by under 4% of the mass for nine in ten. ", "HSE06, a screened hybrid": {"k_mesh": "2×2×2, through Γ", "spin": "It was run without spin.", "outcome": "Each dopant gives 1 free electron to the host's conduction band, or 7.3×10²⁰ cm⁻³.", "undoped_gap_eV": 1.401, "gap_change_eV": -0.072, "conduction_edge": {"shift_eV": -0.136, "weight_kept_percent": 97, "on_the_dopant_percent": 2.4}, "valence_edge": {"shift_eV": -0.064, "weight_kept_percent": 98, "on_the_dopant_percent": 1.5}, "free_electrons": {"with_the_dopant": {"fermi_level_above_the_conduction_edge_eV": 1.057, "fermi_level_above_the_valence_edge_eV": 2.387, "absorption_edge's_rise_eV": 1.068, "optical_mass_in_electron_masses": 0.276, "unscreened_plasma_energy_eV": 1.91}, "undoped_in_a_uniform_background": {"gap_change_eV": -0.043, "fermi_level_above_the_conduction_edge_eV": 1.02, "absorption_edge's_rise_eV": 1.059, "optical_mass_in_electron_masses": 0.269, "unscreened_plasma_energy_eV": 1.93}, "undoped_with_rigid_bands": {"fermi_level_above_the_conduction_edge_eV": 1.006, "absorption_edge's_rise_eV": 1.089, "optical_mass_in_electron_masses": 0.272, "unscreened_plasma_energy_eV": 1.92, "states_at_the_fermi_level_per_eV_cm3": 4.7e+21}}, "band_at_the_fermi_surface": {"slope_over_the_undoped_band's": 0.99, "at_each_pair_of_k_points": [0.96, 0.98, 0.98, 1.0], "with_only_the_seven_nearest_put_down_to_the_array": 0.98, "with_the_array's_own_slowing": 0.95, "weight_kept_percent": 96, "on_the_dopant_percent": 4.0, "mostly_in_its_shell": "s", "on_the_replaced_atom_when_undoped_percent": 1.5}, "scattering_potential_for_electrons_eV_ang3": 84.0, "notes": ["The dopant's effect on the Fermi level's depth is uncertain, as another method's note shows."]}, "r²SCAN, a meta-GGA": {"k_mesh": "6×6×6, through Γ", "spin": "It was run without spin.", "outcome": "Each dopant gives 1 free electron to the host's conduction band, or 7.3×10²⁰ cm⁻³.", "gap_change_eV": -0.037, "conduction_edge": {"shift_eV": -0.099, "weight_kept_percent": 97, "on_the_dopant_percent": 2.1}, "valence_edge": {"shift_eV": -0.062, "weight_kept_percent": 98, "on_the_dopant_percent": 1.6}, "free_electrons": {"with_the_dopant": {"fermi_level_above_the_conduction_edge_eV": 0.978, "fermi_level_above_the_valence_edge_eV": 2.017, "absorption_edge's_rise_eV": 1.015, "optical_mass_in_electron_masses": 0.28, "unscreened_plasma_energy_eV": 1.89}, "undoped_in_a_uniform_background": {"gap_change_eV": -0.011, "fermi_level_above_the_conduction_edge_eV": 0.945, "absorption_edge's_rise_eV": 1.008, "optical_mass_in_electron_masses": 0.274, "unscreened_plasma_energy_eV": 1.91}, "undoped_with_rigid_bands": {"fermi_level_above_the_conduction_edge_eV": 0.949, "absorption_edge's_rise_eV": 1.023, "optical_mass_in_electron_masses": 0.275, "unscreened_plasma_energy_eV": 1.91, "states_at_the_fermi_level_per_eV_cm3": 4.5e+21}, "rigid_bands'_change_with_spin_orbit_coupling": {"fermi_level's_depth_eV": -0.002, "optical_mass_percent": 1}}, "band_at_the_fermi_surface": {"slope_over_the_undoped_band's": 0.98, "at_each_pair_of_k_points": [0.97, 0.98, 0.98, 0.99], "with_only_the_seven_nearest_put_down_to_the_array": 0.97, "with_the_array's_own_slowing": 0.95, "weight_kept_percent": 97, "on_the_dopant_percent": 3.4, "mostly_in_its_shell": "s", "on_the_replaced_atom_when_undoped_percent": 1.4}, "scattering_potential_for_electrons_eV_ang3": 71.0, "notes": ["The dopant's effect on the Fermi level's depth is uncertain. Against the uniform background it's +0.03 eV by the sampled k-points, but -0.01 eV by the two cells' own k-meshes, of a depth of 0.98 eV."]}, "TASK, a meta-GGA made for band gaps": {"k_mesh": "6×6×6, through Γ", "spin": "It was run without spin.", "outcome": "Each dopant gives 1 free electron to the host's conduction band, or 7.3×10²⁰ cm⁻³.", "gap_change_eV": -0.061, "conduction_edge": {"shift_eV": -0.125, "weight_kept_percent": 94, "on_the_dopant_percent": 3.0}, "valence_edge": {"shift_eV": -0.064, "weight_kept_percent": 98, "on_the_dopant_percent": 1.5}, "free_electrons": {"with_the_dopant": {"fermi_level_above_the_conduction_edge_eV": 0.802, "fermi_level_above_the_valence_edge_eV": 2.554, "absorption_edge's_rise_eV": 0.812, "optical_mass_in_electron_masses": 0.294, "unscreened_plasma_energy_eV": 1.85}, "undoped_in_a_uniform_background": {"gap_change_eV": -0.026, "fermi_level_above_the_conduction_edge_eV": 0.76, "absorption_edge's_rise_eV": 0.806, "optical_mass_in_electron_masses": 0.286, "unscreened_plasma_energy_eV": 1.87}, "undoped_with_rigid_bands": {"fermi_level_above_the_conduction_edge_eV": 0.762, "absorption_edge's_rise_eV": 0.834, "optical_mass_in_electron_masses": 0.288, "unscreened_plasma_energy_eV": 1.87, "states_at_the_fermi_level_per_eV_cm3": 4.3e+21}}, "band_at_the_fermi_surface": {"slope_over_the_undoped_band's": 0.98, "at_each_pair_of_k_points": [0.98, 0.98, 0.98, 0.98], "with_only_the_seven_nearest_put_down_to_the_array": 0.97, "with_the_array's_own_slowing": 0.95, "weight_kept_percent": 95, "on_the_dopant_percent": 4.0, "mostly_in_its_shell": "s", "on_the_replaced_atom_when_undoped_percent": 1.6}, "scattering_potential_for_electrons_eV_ang3": 83.0, "notes": ["The dopant's effect on the Fermi level's depth is uncertain. Against the uniform background it's +0.04 eV by the sampled k-points, but +0.01 eV by the two cells' own k-meshes, of a depth of 0.80 eV."]}, "LAK, a meta-GGA made for gaps and bonding": {"k_mesh": "6×6×6, through Γ", "spin": "It was run without spin.", "outcome": "Each dopant gives 1 free electron to the host's conduction band, or 7.3×10²⁰ cm⁻³.", "gap_change_eV": -0.044, "conduction_edge": {"shift_eV": -0.106, "weight_kept_percent": 96, "on_the_dopant_percent": 2.6}, "valence_edge": {"shift_eV": -0.062, "weight_kept_percent": 98, "on_the_dopant_percent": 1.5}, "free_electrons": {"with_the_dopant": {"fermi_level_above_the_conduction_edge_eV": 0.877, "fermi_level_above_the_valence_edge_eV": 2.432, "absorption_edge's_rise_eV": 0.904, "optical_mass_in_electron_masses": 0.307, "unscreened_plasma_energy_eV": 1.81}, "undoped_in_a_uniform_background": {"gap_change_eV": -0.006, "fermi_level_above_the_conduction_edge_eV": 0.838, "absorption_edge's_rise_eV": 0.904, "optical_mass_in_electron_masses": 0.3, "unscreened_plasma_energy_eV": 1.83}, "undoped_with_rigid_bands": {"fermi_level_above_the_conduction_edge_eV": 0.84, "absorption_edge's_rise_eV": 0.911, "optical_mass_in_electron_masses": 0.3, "unscreened_plasma_energy_eV": 1.83, "states_at_the_fermi_level_per_eV_cm3": 5.9e+21}}, "band_at_the_fermi_surface": {"slope_over_the_undoped_band's": 0.98, "at_each_pair_of_k_points": [0.97, 0.97, 0.97, 0.99], "with_only_the_seven_nearest_put_down_to_the_array": 0.97, "with_the_array's_own_slowing": 0.94, "weight_kept_percent": 97, "on_the_dopant_percent": 3.8, "mostly_in_its_shell": "s", "on_the_replaced_atom_when_undoped_percent": 1.4}, "scattering_potential_for_electrons_eV_ang3": 81.0, "notes": ["The dopant's effect on the Fermi level's depth is uncertain. Against the uniform background it's +0.04 eV by the sampled k-points, but -0.00 eV by the two cells' own k-meshes, of a depth of 0.88 eV."]}, "agreement": "The methods agree on the number of free carriers. At the undoped lattice the gap narrows in HSE06, r²SCAN, TASK and LAK. Against the rigid bands', the optical mass changes by no more than 8% in HSE06, r²SCAN, TASK and LAK."}, "run_times": ["PBEsol relaxation of a doped cell in VASP, 6 runs (64 atoms): 218 to 439 s each on 8 vCPUs (AMD EPYC).", "r²SCAN relaxation of a doped cell in VASP, 2 runs (64 atoms): 758 to 3,567 s each on 32 vCPUs (AMD EPYC).", "r²SCAN relaxation of a doped cell in VASP (54 atoms): 630 s on 16 vCPUs (AMD EPYC).", "r²SCAN bands of the doped cell in VASP (54 atoms): 1,383 s on 32 vCPUs (AMD EPYC).", "r²SCAN stress of the doped cell in VASP (54 atoms): 1,639 s on 32 vCPUs (AMD EPYC).", "r²SCAN stress of the undoped cell in VASP (54 atoms): 1,468 s on 32 vCPUs (Intel Xeon).", "r²SCAN bands of the undoped cell in VASP (54 atoms): 1,043 s on 32 vCPUs (Intel Xeon).", "r²SCAN bands of the undoped cell with carriers in a uniform background in VASP (54 atoms): 1,734 s on 32 vCPUs (Intel Xeon).", "TASK bands of the doped cell in VASP (54 atoms): 1,098 s on 32 vCPUs (AMD EPYC).", "TASK bands of the undoped cell in VASP (54 atoms): 1,273 s on 32 vCPUs (AMD EPYC).", "TASK bands of the undoped cell with carriers in a uniform background in VASP (54 atoms): 776 s on 32 vCPUs (AMD EPYC).", "LAK bands of the doped cell in VASP (54 atoms): 1,957 s on 32 vCPUs (Intel Xeon).", "LAK bands of the undoped cell in VASP (54 atoms): 1,589 s on 32 vCPUs (AMD EPYC).", "LAK bands of the undoped cell with carriers in a uniform background in VASP (54 atoms): 1,309 s on 32 vCPUs (AMD EPYC).", "HSE06 bands of the doped cell in VASP (54 atoms): 6,432 s on 32 vCPUs (AMD EPYC).", "HSE06 bands of the undoped cell in VASP (54 atoms): 6,890 s on 32 vCPUs (AMD EPYC).", "HSE06 bands of the undoped cell with carriers in a uniform background in VASP (54 atoms): 5,776 s on 32 vCPUs (AMD EPYC)."]}